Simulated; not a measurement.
{"series": "A free film of a compound in the phase non-polar orthorhombic (Pbcn) with (110) faces, 2 layers of cations thick, at its crystal's own lattice, bare", "what_changes": "the compound", "about": "These values are gathered from the members' own records, and the series may have further members that aren't given here. A pair of members is compared in the methods that have both. The methods disagree on it if two put it in opposite orders, each by more than any stated margin, and it's otherwise too close to tell if one is within that margin. Signs are counted likewise. A percentage is null where the mean size is within the margin. Agreement between methods doesn't show that they're right.", "quantities": [{"quantity": "the mean surface energy of its two faces, in J/m²", "methods_and_checks": ["Single points, in VASP unless another code is named, on r²SCAN+rVV10 structures that the learned potential PET-MAD searched, at 0 K with static nuclei. One-shot HSE06 is HSE06's energy and levels on r²SCAN+rVV10's orbitals, without self-consistency. r²SCAN+rVV10's bare surface energies, as means over Wulff shapes, against 17 measured on oxides, nearly all by calorimetry on powders: 28% off on average (our mark is 25%), and 7 are too large in size; the changes between them are 79% off (mark 50%), and 37 of 49 go the right way. This missed our marks. The measurements disagree too: monoclinic ZrO2 has 3.45 J/m² by its heat of solution (Radha et al., 2009), and 1.93 by that of adsorbing water (Drazin and Castro, 2015). r²SCAN+rVV10's shifts of the outer atoms, against 18 from diffraction on TiO2, Al2O3, MgO and ZnO: 64% off on average (our mark is 40%), and 12 are too large in size; 16 of 18 have the right sign. This missed our marks. A search with twice the effort, from another seed, found a lower form, by over 0.02 J/m², in 0 of 40 bare films that keep their phase. The largest gain was 0.00 J/m², or 0% of their mean surface energy. The records give the forms so found, but a film with no such start may have missed as much."], "members": [{"member": "HfO2", "r²SCAN+rVV10": 1.727, "r²SCAN": 1.525, "PBEsol": 1.38, "LDA": 1.533, "one-shot HSE06": 1.388, "HSE06": 1.383}, {"member": "ZrO2", "note": "It keeps its phase only while its symmetry is held. ZrO2's free Pbcn crystal isn't quite a minimum in r²SCAN+rVV10. ", "r²SCAN+rVV10": 1.629, "r²SCAN": 1.433, "PBEsol": 1.296, "LDA": 1.461, "one-shot HSE06": 1.312, "HSE06": 1.31}, {"member": "Hf0.5Zr0.5O2", "note": "It narrowly fails our marks, and is counted as having left its phase, though it may only be a distorted form of that."}], "agreement": {"margin": 0.02, "all methods": {"on_each_member's_sign": {"agree": 2, "disagree": 0}, "on_each_pair's_order": {"agree": 1, "disagree": 0}}, "r²SCAN against r²SCAN+rVV10": {"on_each_member's_sign": {"agree": 2, "disagree": 0}, "on_each_pair's_order": {"agree": 1, "disagree": 0}, "mean_difference": -0.199, "mean_absolute_difference_as_percent_of_the_mean_size": 11.9, "mean_absolute_difference_in_changes_between_members_as_percent_of_their_mean_size": 6.1}, "PBEsol against r²SCAN+rVV10": {"on_each_member's_sign": {"agree": 2, "disagree": 0}, "on_each_pair's_order": {"agree": 1, "disagree": 0}, "mean_difference": -0.34, "mean_absolute_difference_as_percent_of_the_mean_size": 20.3, "mean_absolute_difference_in_changes_between_members_as_percent_of_their_mean_size": 14.3}, "LDA against r²SCAN+rVV10": {"on_each_member's_sign": {"agree": 2, "disagree": 0}, "on_each_pair's_order": {"agree": 1, "disagree": 0}, "mean_difference": -0.181, "mean_absolute_difference_as_percent_of_the_mean_size": 10.8, "mean_absolute_difference_in_changes_between_members_as_percent_of_their_mean_size": 26.5}, "one-shot HSE06 against r²SCAN+rVV10": {"on_each_member's_sign": {"agree": 2, "disagree": 0}, "on_each_pair's_order": {"agree": 1, "disagree": 0}, "mean_difference": -0.328, "mean_absolute_difference_as_percent_of_the_mean_size": 19.5, "mean_absolute_difference_in_changes_between_members_as_percent_of_their_mean_size": 22.4}, "HSE06 against r²SCAN+rVV10": {"on_each_member's_sign": {"agree": 2, "disagree": 0}, "on_each_pair's_order": {"agree": 1, "disagree": 0}, "mean_difference": -0.332, "mean_absolute_difference_as_percent_of_the_mean_size": 19.8, "mean_absolute_difference_in_changes_between_members_as_percent_of_their_mean_size": 25.5}}}, {"quantity": "the film's energy over the compound's usual crystal, in meV per cation", "methods_and_checks": ["Single points, in VASP unless another code is named, on r²SCAN+rVV10 structures that the learned potential PET-MAD searched, at 0 K with static nuclei. One-shot HSE06 is HSE06's energy and levels on r²SCAN+rVV10's orbitals, without self-consistency. r²SCAN+rVV10's bare surface energies, as means over Wulff shapes, against 17 measured on oxides, nearly all by calorimetry on powders: 28% off on average (our mark is 25%), and 7 are too large in size; the changes between them are 79% off (mark 50%), and 37 of 49 go the right way. This missed our marks. The measurements disagree too: monoclinic ZrO2 has 3.45 J/m² by its heat of solution (Radha et al., 2009), and 1.93 by that of adsorbing water (Drazin and Castro, 2015). r²SCAN+rVV10's shifts of the outer atoms, against 18 from diffraction on TiO2, Al2O3, MgO and ZnO: 64% off on average (our mark is 40%), and 12 are too large in size; 16 of 18 have the right sign. This missed our marks. A search with twice the effort, from another seed, found a lower form, by over 0.02 J/m², in 0 of 40 bare films that keep their phase. The largest gain was 0.00 J/m², or 0% of their mean surface energy. The records give the forms so found, but a film with no such start may have missed as much."], "members": [{"member": "HfO2", "r²SCAN+rVV10": 1175.5, "r²SCAN": 1024.3, "PBEsol": 975.9, "LDA": 1121.2, "one-shot HSE06": 913.4, "HSE06": 910.5}, {"member": "ZrO2", "note": "It keeps its phase only while its symmetry is held. ZrO2's free Pbcn crystal isn't quite a minimum in r²SCAN+rVV10. ", "r²SCAN+rVV10": 1135.3, "r²SCAN": 999.6, "PBEsol": 949.6, "LDA": 1088.5, "one-shot HSE06": 908.2, "HSE06": 911.0}, {"member": "Hf0.5Zr0.5O2", "note": "It narrowly fails our marks, and is counted as having left its phase, though it may only be a distorted form of that.", "r²SCAN+rVV10": 1116.4, "r²SCAN": 978.2, "PBEsol": 923.4, "LDA": 1059.9, "one-shot HSE06": 894.5, "HSE06": 893.6}], "agreement": {"margin": 3.0, "all methods": {"on_each_member's_sign": {"agree": 3, "disagree": 0}, "on_each_pair's_order": {"agree": 2, "disagree": 0, "too_close_to_tell": 1}}, "r²SCAN against r²SCAN+rVV10": {"on_each_member's_sign": {"agree": 3, "disagree": 0}, "on_each_pair's_order": {"agree": 3, "disagree": 0}, "mean_difference": -142.0, "mean_absolute_difference_as_percent_of_the_mean_size": 12.4, "mean_absolute_difference_in_changes_between_members_as_percent_of_their_mean_size": 26.2}, "PBEsol against r²SCAN+rVV10": {"on_each_member's_sign": {"agree": 3, "disagree": 0}, "on_each_pair's_order": {"agree": 3, "disagree": 0}, "mean_difference": -193.0, "mean_absolute_difference_as_percent_of_the_mean_size": 16.9, "mean_absolute_difference_in_changes_between_members_as_percent_of_their_mean_size": 23.5}, "LDA against r²SCAN+rVV10": {"on_each_member's_sign": {"agree": 3, "disagree": 0}, "on_each_pair's_order": {"agree": 3, "disagree": 0}, "mean_difference": -52.5, "mean_absolute_difference_as_percent_of_the_mean_size": 4.6, "mean_absolute_difference_in_changes_between_members_as_percent_of_their_mean_size": 16.4}, "one-shot HSE06 against r²SCAN+rVV10": {"on_each_member's_sign": {"agree": 3, "disagree": 0}, "on_each_pair's_order": {"agree": 3, "disagree": 0}, "mean_difference": -237.0, "mean_absolute_difference_as_percent_of_the_mean_size": 20.7, "mean_absolute_difference_in_changes_between_members_as_percent_of_their_mean_size": 68.0}, "HSE06 against r²SCAN+rVV10": {"on_each_member's_sign": {"agree": 3, "disagree": 0}, "on_each_pair's_order": {"agree": 2, "disagree": 0, "too_close_to_tell": 1}, "mean_difference": -237.0, "mean_absolute_difference_as_percent_of_the_mean_size": 20.8, "mean_absolute_difference_in_changes_between_members_as_percent_of_their_mean_size": 71.4}}}, {"quantity": "the film's gap, in eV", "methods_and_checks": ["Single points, in VASP unless another code is named, on r²SCAN+rVV10 structures that the learned potential PET-MAD searched, at 0 K with static nuclei. One-shot HSE06 is HSE06's energy and levels on r²SCAN+rVV10's orbitals, without self-consistency. The crystals' ionisation energies in HSE06, one-shot or self-consistent, against 9 from photoemission on oxides and GaN: 7% off on average (our mark is 10%), and 3 are too large in size; the changes between them are 71% off (mark 50%), and 24 of 27 go the right way. This missed our marks. A search with twice the effort, from another seed, found a lower form, by over 0.02 J/m², in 0 of 40 bare films that keep their phase. The largest gain was 0.00 J/m², or 0% of their mean surface energy. The records give the forms so found, but a film with no such start may have missed as much. One-shot gaps are wider than self-consistent ones by 10% in TiO2, 32% in CeO2, and within 5% of them in our other compounds that had both."], "members": [{"member": "HfO2", "r²SCAN+rVV10": 5.13, "one-shot HSE06": 6.14, "HSE06": 6.04}, {"member": "ZrO2", "note": "It keeps its phase only while its symmetry is held. ZrO2's free Pbcn crystal isn't quite a minimum in r²SCAN+rVV10. ", "r²SCAN+rVV10": 4.54, "one-shot HSE06": 5.75, "HSE06": 5.64}, {"member": "Hf0.5Zr0.5O2", "note": "It narrowly fails our marks, and is counted as having left its phase, though it may only be a distorted form of that.", "r²SCAN+rVV10": 4.6, "one-shot HSE06": 5.81, "HSE06": 5.72}], "agreement": {"margin": 0.05, "all methods": {"on_each_member's_sign": {"agree": 3, "disagree": 0}, "on_each_pair's_order": {"agree": 3, "disagree": 0}}, "one-shot HSE06 against r²SCAN+rVV10": {"on_each_member's_sign": {"agree": 3, "disagree": 0}, "on_each_pair's_order": {"agree": 3, "disagree": 0}, "mean_difference": 1.14, "mean_absolute_difference_as_percent_of_the_mean_size": 24.0, "mean_absolute_difference_in_changes_between_members_as_percent_of_their_mean_size": 33.9}, "HSE06 against r²SCAN+rVV10": {"on_each_member's_sign": {"agree": 3, "disagree": 0}, "on_each_pair's_order": {"agree": 3, "disagree": 0}, "mean_difference": 1.04, "mean_absolute_difference_as_percent_of_the_mean_size": 21.9, "mean_absolute_difference_in_changes_between_members_as_percent_of_their_mean_size": 35.6}}}, {"quantity": "the crystal's ionisation energy through the film's faces, as their mean, in eV", "methods_and_checks": ["Single points, in VASP unless another code is named, on r²SCAN+rVV10 structures that the learned potential PET-MAD searched, at 0 K with static nuclei. One-shot HSE06 is HSE06's energy and levels on r²SCAN+rVV10's orbitals, without self-consistency. The crystals' ionisation energies in HSE06, one-shot or self-consistent, against 9 from photoemission on oxides and GaN: 7% off on average (our mark is 10%), and 3 are too large in size; the changes between them are 71% off (mark 50%), and 24 of 27 go the right way. This missed our marks. A search with twice the effort, from another seed, found a lower form, by over 0.02 J/m², in 0 of 40 bare films that keep their phase. The largest gain was 0.00 J/m², or 0% of their mean surface energy. The records give the forms so found, but a film with no such start may have missed as much. One-shot gaps are wider than self-consistent ones by 10% in TiO2, 32% in CeO2, and within 5% of them in our other compounds that had both."], "members": [{"member": "HfO2", "r²SCAN+rVV10": 7.13, "one-shot HSE06": 7.87, "HSE06": 7.84}, {"member": "ZrO2", "note": "It keeps its phase only while its symmetry is held. ZrO2's free Pbcn crystal isn't quite a minimum in r²SCAN+rVV10. ", "r²SCAN+rVV10": 6.68, "one-shot HSE06": 7.44, "HSE06": 7.4}, {"member": "Hf0.5Zr0.5O2", "note": "It narrowly fails our marks, and is counted as having left its phase, though it may only be a distorted form of that."}], "agreement": {"margin": 0.05, "all methods": {"on_each_member's_sign": {"agree": 2, "disagree": 0}, "on_each_pair's_order": {"agree": 1, "disagree": 0}}, "one-shot HSE06 against r²SCAN+rVV10": {"on_each_member's_sign": {"agree": 2, "disagree": 0}, "on_each_pair's_order": {"agree": 1, "disagree": 0}, "mean_difference": 0.75, "mean_absolute_difference_as_percent_of_the_mean_size": 10.9, "mean_absolute_difference_in_changes_between_members_as_percent_of_their_mean_size": 4.4}, "HSE06 against r²SCAN+rVV10": {"on_each_member's_sign": {"agree": 2, "disagree": 0}, "on_each_pair's_order": {"agree": 1, "disagree": 0}, "mean_difference": 0.715, "mean_absolute_difference_as_percent_of_the_mean_size": 10.4, "mean_absolute_difference_in_changes_between_members_as_percent_of_their_mean_size": 2.2}}}, {"quantity": "the mean surface stress, in N/m", "methods_and_checks": ["Single points, in VASP unless another code is named, on r²SCAN+rVV10 structures that the learned potential PET-MAD searched, at 0 K with static nuclei. One-shot HSE06 is HSE06's energy and levels on r²SCAN+rVV10's orbitals, without self-consistency. It hasn't been checked against measurements. A search with twice the effort, from another seed, found a lower form, by over 0.02 J/m², in 0 of 40 bare films that keep their phase. The largest gain was 0.00 J/m², or 0% of their mean surface energy. The records give the forms so found, but a film with no such start may have missed as much."], "members": [{"member": "HfO2", "r²SCAN+rVV10": -1.87}, {"member": "ZrO2", "note": "It keeps its phase only while its symmetry is held. ZrO2's free Pbcn crystal isn't quite a minimum in r²SCAN+rVV10. ", "r²SCAN+rVV10": -1.76}, {"member": "Hf0.5Zr0.5O2", "note": "It narrowly fails our marks, and is counted as having left its phase, though it may only be a distorted form of that."}]}]}